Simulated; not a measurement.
{"formula": "Rb3Cd2FeCl9", "space_group": "C2/m", "property": "electric field gradients and quadrupole couplings", "method": {"name": "r²SCAN+U+rVV10 (U = 2.5 eV on Fe)", "program": "dft", "known_error": "In our tests on 74 crystals, none a known magnet or with a U, 83 quadrupole couplings lay typically 10% from the measured ones, but small ones can be far off, and in four salts with nearly degenerate d orbitals Fe's Mössbauer splittings were mostly 1.6 to 3 times too large."}, "notes": ["The gradients are for atoms at rest. Vzz is the tensor's principal value of largest size. A coupling is the size of eQVzz/h, for the isotope's tabulated quadrupole moment Q (Stone, IAEA, INDC(NDS)-0833, 2021). A site's number counts its element's sites in the structure's order.", "The gradients are those of the magnetic state, whose order, uneven filling of the orbitals or slight distortion can give a site a gradient or an asymmetry that the structure's symmetry forbids. Where it makes a site's atoms differ, the largest is given. An NQR line leaves out the hyperfine field of that order, which would split it.", "The remaining notes are on the crystal's structure and ground state.", "In our tests on five chlorides and bromides, the gap in r²SCAN with a U was up to 1.5 eV too narrow.", "r²SCAN+U+rVV10 can choose the wrong magnetic order, or give one to a crystal that really has none.", "With a U, an order of the d orbitals can distort a crystal far more than it really does."], "caution": "The crystal's structure or ground state is in some doubt; see the notes after the results.", "structure": {"cell": {"a": 12.493, "b": 7.219, "c": 8.825, "beta": 90.19}, "sites": [["Rb", "2a", 0, 0, 0], ["Rb", "4i", 0.3318, 0, 0.6686], ["Cd", "4i", 0.334, 0, 0.1742], ["Fe", "2c", 0, 0, 0.5], ["Cl", "2b", 0, 0.5, 0], ["Cl", "4e", 0.25, 0.25, 0], ["Cl", "4i", 0.1693, 0, 0.3484], ["Cl", "8j", 0.0747, 0.2421, 0.6649]], "relaxed_in": "r²SCAN+U+rVV10 (U = 2.5 eV on Fe)", "starting_structure": "a calculated one from the Alexandria database"}, "values": {"sites": {"Rb1": {"Vzz_1e21_V_per_m2": 0.66, "asymmetry": 0.44, "isotope": "87Rb", "quadrupole_coupling_size_MHz": 2.14, "highest_NQR_line_MHz": 1.1}, "Rb2": {"Vzz_1e21_V_per_m2": -0.62, "asymmetry": 0.3, "isotope": "87Rb", "quadrupole_coupling_size_MHz": 2.01, "highest_NQR_line_MHz": 1.02}, "Cd": {"Vzz_1e21_V_per_m2": -1.11, "asymmetry": 0.2}, "Fe": {"Vzz_1e21_V_per_m2": 20.1, "asymmetry": 0.1}, "Cl1": {"Vzz_1e21_V_per_m2": 12.0, "asymmetry": 0.0, "Vzz_axis": "towards a neighbouring Cd", "isotope": "35Cl", "quadrupole_coupling_size_MHz": 23.7, "highest_NQR_line_MHz": 11.9}, "Cl2": {"Vzz_1e21_V_per_m2": 11.8, "asymmetry": 0.0, "Vzz_axis": "towards a neighbouring Cd", "isotope": "35Cl", "quadrupole_coupling_size_MHz": 23.2, "highest_NQR_line_MHz": 11.6}, "Cl3": {"Vzz_1e21_V_per_m2": 11.6, "asymmetry": 0.07, "Vzz_axis": "along its bonds to Cd and Fe", "isotope": "35Cl", "quadrupole_coupling_size_MHz": 23.0, "highest_NQR_line_MHz": 11.5}, "Cl4": {"Vzz_1e21_V_per_m2": 11.7, "asymmetry": 0.04, "Vzz_axis": "along its bonds to Cd and Fe", "isotope": "35Cl", "quadrupole_coupling_size_MHz": 23.1, "highest_NQR_line_MHz": 11.6}}}, "ground_state": {"method": "r²SCAN+U+rVV10", "program": "dft", "energy_above_hull_meV_per_atom": 21, "magnetic_order": "antiferromagnetic"}, "notes_on_the_results": {"notes": ["By Löwdin's projections, Cl1's p orbital along the axis of Vzz holds 1.81 electrons, and the two across it 1.96 each on average; Cl2's p orbital along the axis of Vzz holds 1.81 electrons, and the two across it 1.96 each on average; Cl4's p orbital along the axis of Vzz holds 1.80 electrons, and the two across it 1.96 each on average. These counts move charge from anions to cations, so they compare only between sites with like neighbours, and to about 0.03 electron. In our tests an imbalance of under 0.2 electron followed the gradient poorly.", "The remaining notes are on the crystal's structure and ground state.", "The crystal's relaxation began in space group P-3m1 with 15 atoms in the primitive cell, and didn't keep that symmetry.", "The electrons with a U may settle in several states, and this is the lowest that a search found in this cell."]}, "run_times": {"this_property": ["r²SCAN+U+rVV10 single point with electric field gradients (30 atoms, 64 k-points, spin-polarised): 86 s on 16 vCPUs (Intel Xeon).", "r²SCAN+U+rVV10 single point (30 atoms, 64 k-points, spin-polarised): 69 s on 16 vCPUs (AMD EPYC).", "Together these used 41 vCPU-minutes."]}}